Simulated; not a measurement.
{"formula": "Ga4SnS7", "space_group": "Pc", "property": "large polarons", "method": {"name": "r²SCAN, by Fröhlich's model and Feynman's solution of it, from the band masses, the Born charges and the vibrations at Γ", "program": "dft", "known_error": "In our tests on six simple semiconductors and halides, the electrons' coupling lay within 20% of the value that follows from measurements in five (listed by Devreese, arXiv:cond-mat/0004497) and was half of it in CuCl (whose measured phonon we took from memory), and holes, edges of d or f bands and compounds of Pb, Bi or Po weren't tested."}, "notes": ["Spin–orbit coupling is left out. Where an edge is made of the levels of Sn, other than s levels, it can change that carrier's mass severalfold, and the other values change with the mass.", "Masses are in electron masses, at the polar phonons' energy from each band edge, and α is the Fröhlich coupling. The model leaves out short-range forces, which can trap a carrier whatever its α.", "Here k is in the reciprocal vectors of the cell that is given.", "The remaining notes are on the crystal's structure and ground state.", "The gap in r²SCAN is typically 20 to 30% too narrow, by our tests."], "structure": {"cell": {"a": 7.31, "b": 6.42, "c": 12.515, "beta": 106.36}, "sites": [["Ga", "2a", 0, 0.0605, 0], ["Ga", "2a", 0.2491, 0.4251, 0.508], ["Ga", "2a", 0.3703, 0.2469, 0.2424], ["Ga", "2a", 0.5044, 0.0726, 0.0022], ["Sn", "2a", 0.8489, 0.3677, 0.1984], ["S", "2a", 0.0916, 0.0642, 0.1915], ["S", "2a", 0.2163, 0.2435, 0.9294], ["S", "2a", 0.3629, 0.4198, 0.6924], ["S", "2a", 0.4771, 0.2628, 0.4367], ["S", "2a", 0.6029, 0.0608, 0.1935], ["S", "2a", 0.7325, 0.2586, 0.9565], ["S", "2a", 0.9626, 0.2702, 0.4358]], "relaxed_in": "r²SCAN", "starting_structure": "a measured one from the Crystallography Open Database"}, "values": {"electron_frohlich_coupling": 2.04, "electron_polaron_binding_meV": 42, "electron_polaron_mass_m_e": 0.62, "hole_frohlich_coupling": 3.91, "hole_polaron_binding_meV": 84, "hole_polaron_mass_m_e": 4.4, "mean_longitudinal_polar_phonon_meV": 21}, "ground_state": {"method": "r²SCAN", "program": "dft", "energy_above_hull_meV_per_atom": 0, "magnetic_order": "none"}, "notes_on_the_results": {"notes": ["ε∞ is 5.55 and ε₀ is 14.0, and 1/ε∞ − 1/ε₀, as a mean over directions, is 0.103. The longitudinal polar modes that screen most lie between 7 and 50 meV. One mean stands for them only roughly.", "Electrons, at Γ: the conductivity mass is 0.39, and α uses ⟨√m⟩² = 0.46. Summed over the polar modes, α is 2.04, and with a mean phonon of 20 meV the length √(ħ/2mω) is 20.2 Å. The polaron is bound by 42.4 meV, and its mass is 0.62. With the band's anisotropy, the coupling adds to the polaron's mass, to first order, as α = 2.41 would in a round band. By direction and band, the masses run from about 0.24 to 2.2 or more, so one mass stands for them only roughly.", "Holes, at the zone-boundary point k = (0.5, 0, 0): the conductivity mass is 1.6, and α uses ⟨√m⟩² = 1.7. Summed over the polar modes, α is 3.91, and with a mean phonon of 20 meV the length √(ħ/2mω) is 10.4 Å. The polaron is bound by 84.1 meV, and its mass is 4.4. With the band's anisotropy, the coupling adds to the polaron's mass, to first order, as α = 4.44 would in a round band. By direction and band, the masses run from about 0.96 to 6.5 or more, so one mass stands for them only roughly.", "Each band within 0.12 eV of an edge is calculated out to 0.4 Å⁻¹ from it, and interpolated smoothly between the calculated directions. The conductivity mass is from the carriers' mean squared speed in those bands, by Boltzmann's weights. Their kT is set to two fifths of the phonons' energy, so that a parabolic band's current would be carried at that energy.", "For the coupling and the range of masses, a band is taken as a parabola in each direction, which understates α and the polaron's mass where it flattens further out. Where it doesn't reach the phonons' energy, the parabola is fitted where it comes nearest to that, and is rough. In the coupling, a split-off band counts by its Boltzmann factor at 300 K, or is left out if it's over 0.04 eV away and flat in some direction. A polaron's mass is the conductivity mass times the factor that Feynman's whole solution gives for the ellipsoid that best fits its band."]}, "run_times": {"this_property": ["r²SCAN DFPT Γ-point phonons, permittivity and Born charges with their ground state (24 atoms, 36 k-points, further k-points of its own for the field's response): 2.8 min on 16 vCPUs (AMD EPYC).", "r²SCAN single point with band energies, 2 runs (24 atoms, 24 k-points, bands at 105 k-points): 42 to 59 s each on 16 vCPUs (AMD EPYC).", "r²SCAN single point with band energies (24 atoms, 24 k-points, bands at 5 k-points): 21 s on 4 vCPUs (AMD EPYC).", "Together these used 74 vCPU-minutes."]}}